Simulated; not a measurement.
{"formula": "Ba3InZr2O9", "space_group": "P-3m1", "property": "Bader charges", "method": {"name": "r²SCAN, with Bader's analysis of the density", "program": "our DFT code", "known_error": "In our tests on over 100 crystals, our DFT code's and VASP's mean charges of an element differed by 0.01 e in the median, and by about 0.3 e at most, in perchlorates, where our DFT code's match a calculation with all the electrons."}, "notes": ["A Bader charge is not an oxidation state: in a salt it's usually smaller, and in an alloy it also counts how the atoms share the space.", "Our own script averages the atoms' charges, and gives any maximum of the density on a bond between two like atoms of a non-metal or metalloid to those atoms.", "Electrons between the atoms, as in an electride, count as an atom's unless the density has a maximum there.", "The remaining notes are on the crystal's structure and ground state.", "r²SCAN can give a metal moments that are too large, or that the real one lacks, and can choose the wrong order."], "caution": "The crystal's structure or ground state is in some doubt; see the notes after the results.", "structure": {"cell": {"a": 5.969, "c": 7.325}, "sites": [["Ba", "1a", 0, 0, 0], ["Ba", "2d", "1/3", "2/3", 0.3382], ["In", "1b", 0, 0, 0.5], ["Zr", "2d", "1/3", "2/3", 0.8329], ["O", "3e", 0.5, 0, 0], ["O", "6i", 0.1695, 0.8305, 0.6709]], "relaxed_in": "r²SCAN", "starting_structure": "a calculated one from the Alexandria database"}, "values": {"mean_charges_e": {"Ba": 1.59, "In": 1.97, "Zr": 2.63, "O": -1.33}, "mean_basin_volumes_Å3": {"Ba": 22.9, "In": 11.0, "Zr": 9.8, "O": 14.1}}, "ground_state": {"method": "r²SCAN", "program": "our DFT code", "energy_above_hull_meV_per_atom": 45, "magnetic_order": "ferromagnetic", "kind_of_order_is_decided_in_this_method": false}, "notes_on_the_results": {"notes": ["The remaining notes are on the crystal's structure and ground state.", "The magnetic order is undecided, since the lowest states are too close to rank with confidence.", "The ground state's Fermi level lies about 0.2 eV below a gap of about 4.6 eV, with 1 hole between them for every 15 atoms. The crystal's carriers and moments are those of holes in its anions' p bands. A functional without exact exchange spreads such holes too far, and so can a hybrid on the same symmetric structure. A real crystal would probably trap them, on single anions or in bonds between two, and not be a magnetic metal."]}, "run_times": {"this_property": ["Our DFT code, r²SCAN single point with Bader charges (15 atoms, 525 k-points, spin-polarised): 26 s on 16 vCPUs (AMD EPYC)."]}}